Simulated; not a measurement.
{"formula": "Tb2O(SeO3)2", "space_group": "P4_2/ncm", "property": "orbital make-up of the electronic states", "method": {"name": "r²SCAN, with Löwdin's projections of the states", "program": "our DFT code", "known_error": "In our tests on 61 crystals, our DFT code and VASP agreed within 0.05 eV on a centre and 1 point on a share nine times in ten, but another choice of orbitals often changes a share by 10 to 60% of itself, and typically moves a centre by 0.1 eV, or by 0.3 for an early metal's d and 0.7 for a metal's p."}, "notes": ["Our DFT code projects the states on free atoms' orbitals, made orthogonal by Löwdin's method, and our own script averages over energy, so counts and shares are approximate.", "A shell's centre is the mean energy of the middle 80% of its filled states, over all its element's atoms, and its marks are the means around their 10% and 90% points. Its count includes its share of the bonds, so a formally empty shell has one too.", "What a shell has below the lowest energy that is counted, as in the 2s bands of N, O and F, is left out, so its count can be short.", "Energies are from the valence-band top, and states are counted down to −12 eV. A shell may have gaps between its marks, so its centre is a mean and needn't be a level. Weight in a distant band can pull a mark far out, and the centre too.", "The shares of the highest filled and the lowest empty state are means over any states that are degenerate with them. Those within 0.3 eV can differ, since a flatter band nearby can outweigh that state.", "The rest of the states lies in shells that aren't named, such as most elements' outer s, or in no orbital, as between the atoms. Most metals' empty p shells aren't projected on, so their neighbours' counts and shares take in part of that weight.", "The d shell of Tb is wide enough to take in part of the neighbours' states, so its weight in the filled states can be too high.", "These states are calculated without spin–orbit coupling, which would split Se 4p.", "The remaining notes are on the crystal's structure and ground state.", "Tb is calculated as trivalent, with its 4f electrons held in the core, so their moment and levels are left out. Its PAW file is pslibrary's, regenerated with an added f projector that was set by agreement with VASP.", "Tb's filled 4f level can really lie above the anions' bands, and narrow the gap greatly.", "The gap in r²SCAN is usually too narrow, unless a real 4f level lies inside it."], "values": {"filled_shells": {"Tb 5d": {"electrons_per_atom": 1.2, "centre_eV": -3.27, "lower_mark_eV": -6.7, "upper_mark_eV": -1.4}, "Se 4p": {"electrons_per_atom": 2.1, "centre_eV": -5.29, "lower_mark_eV": -6.5, "upper_mark_eV": -1.7}, "O 2p": {"electrons_per_atom": 4.9, "centre_eV": -2.83, "lower_mark_eV": -6.2, "upper_mark_eV": -1.0}}, "shares_within_0.3_eV_of_the_valence_band_top_percent": {"O 2p": 82, "Se 4p": 6, "Tb 5d": 4, "the rest": 8}, "shares_within_0.3_eV_of_the_conduction_band_bottom_percent": {"Se 4p": 47, "O 2p": 23, "Tb 5d": 11, "the rest": 19}, "shares_of_the_highest_filled_state_percent": {"O 2p": 91, "Tb 5d": 6, "the rest": 2}, "shares_of_the_lowest_empty_state_percent": {"Se 4p": 48, "O 2p": 23, "Tb 5d": 11, "the rest": 19}}, "structure": {"origin_choice": 2, "cell": {"a": 10.602, "c": 5.218}, "sites": [["Tb", "8g", 0.1279, 0.8721, 0.5], ["Se", "8i", 0.128, 0.128, 0.0353], ["O", "4b", 0.75, 0.25, 0.75], ["O", "8i", 0.0648, 0.0648, 0.3079], ["O", "16j", 0.0024, 0.6794, 0.6269]], "relaxed_in": "r²SCAN", "starting_structure": "a measured one from the Crystallography Open Database"}, "ground_state": {"method": "r²SCAN", "program": "our DFT code", "energy_above_hull_meV_per_atom": 0, "magnetic_order_without_4f_moments": "none"}, "run_times": {"this_property": ["Our DFT code, r²SCAN single point with density of states (44 atoms, 45 k-points, 396-point k-mesh for the density of states): 56 s on 16 vCPUs (AMD EPYC)."]}}